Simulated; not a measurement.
{"material": "amorphous Sb₃₅Se₃₅Te₃₀", "nominal_atomic_percent": {"Sb": 35.0, "Se": 35.0, "Te": 30.0}, "how_its_cells_were_made": "A learned potential (a NEP) cooled 6 melts of about 99 atoms (starting temperature 1200 K) at 0.7 to 2.1 K/ps, under 0.3 GPa, and another, PET-MAD, annealed them. VASP, in r²SCAN+rVV10 without spin, then relaxed each glass's atoms and volume at 0 K. The melts were cooled under a load, which was chosen to bring six trial glasses near their measured densities. So fast a quench leaves more disorder than a real glass has, and the composition may really crystallise or unmix.", "remarks": ["Some of these results are doubtful; see the notes after them."], "cells": 5, "density": {"method": "The volume that VASP's r²SCAN+rVV10 gave after the learned potential's quench.", "known_error": "It was about 4% under the measured density in 32 chalcogenide glasses and films.", "g_per_cm3": 5.49}, "thermal_conductivity": {"method": "Calculated by the harmonic theory of Allen and Feldman, in r²SCAN+rVV10 without spin, by our plane-wave PAW DFT code. That relaxed each cell's atoms again at its volume, to 0.003 eV/Å, and found its force constants by perturbation theory, at 300 eV and Γ. They were interpolated to 4×4×4 wavevectors, with the long-ranged forces of the Born charges. Those forces are left out in cell 2, where the filled and empty levels at that k-point, which may be a defect's, lie within 0.5 eV, and the levels there are smeared by 0.05 eV. A mode's diffusivity sums its couplings to the others by the heat flux, and we gave that sum's delta function a Gaussian's standard deviation of 0.29 to 0.31 meV, which is four spacings of the lower half of the modes. The modes have Bose–Einstein statistics, and the structure is frozen at every temperature. Anharmonicity, the long free paths of sound waves, any electrons' heat and a film's interfaces are left out.", "known_error": "It usually reads low, and it failed its check on changes. For about 35 chalcogenide glasses and films at room temperature, it gave a median of about 0.75 of the measured value, and 0.6 to 1.15 for eight in ten. Most bulk selenides read about 0.7, as did Ge₂Sb₂Te₅, the best-measured film, while one laboratory's films and two Te-rich glasses mostly read high. It followed the changes among bulk Ge–Ga–Se glasses, but among like tellurides it did worse than assuming none. Other temperatures are unchecked, and many such glasses soften or crystallise below 600 K.", "numerical_tests": "In tests on about ten chalcogenide cells, another k-point moved the value at 300 K by up to 4%, and the recommended 500 eV by about 1% at most. Leaving out the Born charges' forces lowered it by 2 to 6%. VASP's force constants, with our own sum, gave 7% more in one cell. Twice the atoms moved GeSe₂'s by −1 ± 3%.", "cautions": ["Some of these results are doubtful; see the notes after them."], "at_300_k_w_per_m_k": 0.162, "its_standard_error_over_the_cells": 0.003, "by_cell_at_300_k_w_per_m_k": {"1": 0.154, "2": 0.162, "3": 0.16, "4": 0.166, "5": 0.169}, "thermal_diffusivity_at_300_k_mm2_per_s": 0.132, "by_temperature_w_per_m_k": {"100 K": 0.149, "150 K": 0.157, "200 K": 0.16, "250 K": 0.161, "300 K": 0.162, "400 K": 0.163, "500 K": 0.163, "600 K": 0.164}, "notes_on_the_results": {"cautions": ["In cells 3 and 4, some interpolated modes away from Γ are imaginary, and are left out."]}}, "minimum_thermal_conductivity": {"method": "Cahill and Pohl's formula, for comparison, with the speeds of sound from Voigt's averages of VASP's r²SCAN+rVV10 elastic constants. For those a learned potential proposed how the ions follow a strain.", "known_error": "It reads high. For about 35 chalcogenides, the value at 300 K was a median 1.3 times the measured one, and 1.1 to 2.1 for eight in ten. Such cells' Young's moduli average about 14% under the measured ones, so the speeds are probably a little low.", "longitudinal_and_transverse_speeds_km_per_s": [2.21, 1.16], "at_300_k_w_per_m_k": 0.24, "at_high_temperature_w_per_m_k": 0.25}, "thermodynamics": {"method": "Our harmonic sums over the same r²SCAN+rVV10 modes of our DFT code, at constant volume.", "known_error": "They weren't checked against measurements. They leave out anharmonicity, expansion, the glass transition and the configurational entropy.", "heat_capacity_j_per_g_k": {"100 K": 0.186, "150 K": 0.207, "200 K": 0.216, "250 K": 0.221, "300 K": 0.224, "400 K": 0.226, "500 K": 0.227, "600 K": 0.228}, "vibrational_entropy_at_300_k_j_per_k_and_mole_of_atoms": 47.7, "zero_point_energy_mev_per_atom": 19.4}, "vibrations": {"method": "Our sums over the same harmonic r²SCAN+rVV10 modes and Allen–Feldman diffusivities of our DFT code, with the cells pooled. A participation ratio is 1 where all atoms share a mode's energy equally.", "known_error": "They weren't checked against measurements. In four cells of various glasses, VASP's wavenumbers agreed within about 5 cm⁻¹ (root mean square). So small a cell describes the lowest band poorly, and overstates a localised mode's participation ratio.", "columns": ["per cent of the modes", "their mean diffusivity in mm²/s", "per cent of the conductivity at 300 K", "their mean participation ratio at Γ", "per cent of the infrared intensity at Γ, by the Born charges of cells 1, 3, 4 and 5"], "by_wavenumber_per_cm": {"0 to 20": [3.3, 0.484, 12.6, 0.43, 0.9], "20 to 40": [11.6, 0.272, 24.6, 0.49, 3.7], "40 to 60": [14.6, 0.188, 21.3, 0.49, 6.6], "60 to 80": [14.0, 0.139, 15.0, 0.44, 10.9], "80 to 100": [11.4, 0.107, 9.4, 0.38, 12.1], "100 to 120": [7.5, 0.074, 4.2, 0.24, 11.3], "120 to 140": [6.2, 0.061, 2.8, 0.18, 11.8], "140 to 160": [8.0, 0.064, 3.8, 0.21, 14.0], "160 to 180": [8.0, 0.056, 3.3, 0.2, 12.8], "180 to 200": [7.3, 0.038, 2.0, 0.15, 9.4], "200 to 220": [6.4, 0.023, 1.0, 0.11, 5.1], "220 to 240": [1.6, 0.01, 0.1, 0.06, 1.3], "260 to 280": [0.1, 0.0, 0.0, 0.02, 0.0]}}, "notes_on_the_results": {"remarks": ["1 of the 6 melts showed Bragg peaks at first, and ended amorphous only when cooled again, faster.", "1 of the 6 melts ended with crystallites or stacked layers, and is left out."]}, "run_times": ["r²SCAN+rVV10 relaxation, perturbation theory with a field and Allen–Feldman sums in our DFT code, 4 runs (97 to 103 atoms): 1,167 to 3,305 s each on 16 vCPUs (AMD EPYC).", "r²SCAN+rVV10 relaxation, perturbation theory and Allen–Feldman sums in our DFT code (97 atoms): 947 s on 16 vCPUs (AMD EPYC)."]}